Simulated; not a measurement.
{"formula": "MnGeF4", "space_group": "Pmn2_1", "property": "magnetic ordering temperature, exchange couplings and magnons", "method": {"name": "r²SCAN+U (U = 1.7 eV on Mn) fit to collinear orders' energies, with a classical Monte Carlo", "program": "The DFT code and UppASD 6.0.2", "known_error": "On oxides and fluorides with a U it was mostly too low, and came within a quarter of the measured ordering temperature for 7 of 9 in our first test but only 1 of 11 in a second, where it gave 0.1 to 2 times the measured one, and it was far too high for a ferromagnetic iodide."}, "notes": ["The couplings are from the energies of collinear orders, with the relaxed crystal held. 17 runs were made, in cells of up to 24 atoms. The k-meshes have 24 to 54 points.", "The Curie–Weiss temperature is much rougher than an ordering temperature, and can have the wrong sign where couplings compete.", "A coupling's neighbours are the number of such pairs that an atom of its first site has, on average.", "With the same couplings, quantum spins S would have mean-field and Curie–Weiss temperatures (S + 1)/S times as large as these classical ones.", "With a U the couplings and magnons may still be too strong. Classical spins order too low, which can hide that in the temperature.", "The remaining notes are on the crystal's structure and ground state.", "In our tests on five chlorides and bromides, the gap in r²SCAN with a U was up to 1.5 eV too narrow. We have tested no fluoride, whose gap may be several eV too narrow.", "r²SCAN+U can choose the wrong magnetic order, or give one to a crystal that really has none."], "caution": "Some of these results are doubtful; see the notes after them.", "values": {"neel_temperature_K": 3.9, "mean_field_temperature_K": 20, "curie_weiss_temperature_K": -21, "model_keeps_the_order": true, "magnon_bandwidth_meV": 2.1, "fastest_magnon_speed_km_per_s": 1.2, "mean_spins_with_what_they_induce_μB": {"Mn": 5.0}, "chief_couplings": [{"pair": "Mn–Mn", "distance_Å": 3.9, "neighbours": 2, "spins": "opposed", "J_meV": -2.41}, {"pair": "Mn–Mn", "distance_Å": 4.78, "neighbours": 4, "spins": "half opposed", "J_meV": -0.04}, {"pair": "Mn–Mn", "distance_Å": 6.08, "neighbours": 4, "spins": "half opposed", "J_meV": -0.03}, {"pair": "Mn–Mn", "distance_Å": 6.59, "neighbours": 2, "spins": "opposed", "J_meV": -0.11}]}, "structure": {"cell": {"a": 6.591, "b": 3.902, "c": 6.924}, "sites": [["Mn", "2a", 0, 0.0186, 0], ["Ge", "2a", 0, 0.5593, 0.4868], ["F", "2a", 0, 0.5205, 0.1002], ["F", "2a", 0, 0.7882, 0.7256], ["F", "4b", 0.2031, 0.8641, 0.3994]], "relaxed_in": "r²SCAN+U (U = 1.7 eV on Mn)", "starting_structure": "a calculated one from the Alexandria database"}, "ground_state": {"method": "r²SCAN+U", "program": "dft", "energy_above_hull_meV_per_atom": 107, "magnetic_order": "antiferromagnetic"}, "notes_on_the_results": {"notes": ["They are fitted to E = −Σ J e·e over pairs of unit vectors, so a positive J favours parallel spins. There are 6 couplings, out to 7.7 Å, which take in those of longer bonds. Of the couplings, 2 are too small to tell from none, and taken as none. The fit has no separate term for one bond within that reach. The fit misses the energies by 0.03 meV per spin, where those energies span 5.2 meV per spin.", "All of one atom's couplings add up to: Mn +5.05 meV. In such a sum each counts as positive where it favours this order. In the model, parallel spins lie 5.2 meV per spin above this order, with the structure held.", "In the model this order is stable against every small turn, so no spiral, canting or other order lies lower.", "In one direction its order has next to no stiffness, since its layers or chains are hardly coupled or since couplings cancel, and a lone layer or chain of such spins never quite orders. So the Monte Carlo's figure is only an estimate: the temperature at which the order spreads across the finite sample that was simulated, or across one of its layers. Whether and where the real crystal orders would depend on its anisotropy and on quantum fluctuations, which are left out.", "The magnons are from linear spin-wave theory without anisotropy. The long waves' speed in the slowest direction couldn't be settled.", "The remaining notes are on the crystal's structure and ground state.", "The crystal's relaxation moved far from the starting structure."]}, "run_times": {"this_property": ["r²SCAN+U single point, 15 runs (spin-polarised): from 19 s (12 atoms, 54 k-points) to 54 s (24 atoms, 24 k-points) on 4 vCPUs (AMD EPYC), summing to 8.6 min.", "r²SCAN+U single point, 2 runs (24 atoms, 36 k-points, spin-polarised): 11 to 15 s each on 16 vCPUs (AMD EPYC).", "UppASD, classical Heisenberg Monte Carlo temperature scan with the model's ground state and spin waves (4 spins and 24 couplings per cell, supercells of some thousands of spins): 19 s on 16 vCPUs (Intel Xeon).", "Together these used 46 vCPU-minutes."]}}